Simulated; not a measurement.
{"material": "amorphous SiO₂/largely crystalline HfO₂ with an oxide layer of V, at 3.6×10¹⁴ cations/cm²", "family": "thinner and thicker dipole layers between amorphous silica and largely crystalline hafnia", "design": {"dopant": "V", "codopant": null, "share": 50, "cations": 4}, "added_cations_1e14_per_cm2": {"V": 3.63}, "method": "Learned potentials made this structure. NEP89 quenched the two films, and PET-MAD relaxed them, and then, with every mass set to 25 u, melted the middle of the stack at 5000 K, held it at 3200 K for 4.5 ps, cooled it to 1400 K in 9 ps and then to 100 K, and relaxed it. r²SCAN at 500 eV (PAW, Γ point, dipole correction) then relaxed it for up to 12 steps, towards 0.12 eV/Å. Atoms tagged 0 stayed where the potentials put them, and those tagged 2 moved as one body. The undoped stacks' and crystalline oxides' values were calculated beforehand in the DFT code, with the same PAW files. A threshold shift is the vacuum step of a blank, which is the same stack with a layer of HfO₂, less this stack's. The blank's layer has as many cations as this one. What HSE06 adds to the blank is taken from a blank with eight. No cell was tested for whether bonds still join the silica to the hafnia.", "check_against_measurements": "At this dose the method failed its check. With La, Al and Y, mean shifts from the blank were 0.165 V off, where predicting no shift gives 0.166, though the three came out in the measured order. From the stack with no layer, which wasn't the check's zero, they were 0.05 V off. The measured values were interpolated or scaled from other doses, and the other elements and quantities are unchecked at this one. No measured shift was compared for V.", "limits": "There is no silicon channel, gate metal or fixed charge, and the layer was put at the interface by hand. The potentials have no explicit long-range electrostatics. PET-MAD's energies favour large dipoles more than r²SCAN's do, so it probably exaggerates differences between layers. The slab's free faces can set its gap. The melt's height is fixed by an assumed volume for each oxide, which the added thickness mostly repeats.", "note": "This is one small glass. Its step scatters from glass to glass by 0.6 to 1.2 V, depending on the layer, so only the mean of many is a prediction. A state's shares are as the DFT code divides it among the atoms, and another division would give other shares.", "zero_of_the_shifts": "The blank only adds HfO₂ to HfO₂, which should shift nothing, yet its vacuum step lies 0.21 ± 0.05 V from that of the stack with no layer, for an unknown cause. So the zero of these shifts is unsure by about that much, and those from the blank were mostly more negative than the measured ones. This layer's mean shift is negative from the blank and positive from the stack with no layer, so the calculation doesn't show which way it moves a threshold.", "threshold_shift_of_all_cells_V": {"mean": -0.183, "standard_error": 0.064, "cells": 127, "mean_from_the_stack_with_no_layer": 0.032}, "r2SCAN": {"vacuum_step_hafnia_less_silica_eV": -2.204, "slab_gap_eV": 2.515, "highest_filled_state_shares": {"O": 0.94, "Si": 0.01, "Hf": 0.05, "V": 0.01}, "lowest_empty_state_shares": {"O": 0.27, "Si": 0.02, "Hf": 0.01, "V": 0.71}, "threshold_shift_V": -0.167, "largest_force_left_eV_per_angstrom": 0.296, "dopants": {"V": {"effective_coordination_number": 3.88, "oxygen_bond_angstrom": 1.72, "share_of_its_oxygens_on_Si": 0.5, "share_of_its_oxygens_on_Hf": 0.31}}, "Si_O_Si_bridges": 40, "oxygens_on_one_Si": 16, "O_O_bonds": 0}, "structure_from_the_learned_potentials": {"cell_angstrom": [10.5, 10.5, 29.0], "elements": "O O Si O Si Si Si O O O O Si O O O O O O O Si O Si O Si O Si Si O O Si O Si O O O O O Si O O Si O Si Si O O Si O O O O Si Si O O O Si O Si O O O O O O O O Si O Si Si O O O O O Hf O O Hf Hf Hf O O Hf O O O O O Hf O O Hf Hf Hf Hf O O O O O Hf O Hf O O O Hf O O O O O O O Hf Hf Hf Hf Hf O Hf Hf O O O O O O Hf O O Hf O O O Hf O O Hf O O O V V O O V O O O O O V O O O", "tags": "10101110010010010110101010010010010000111011101000000100111001110110001011212111111121122221121212111121122121122222111111212111111121111221111111111111111111", "positions_angstrom": [[3.763, 1.426, 10.233], [4.858, 1.587, 7.817], [4.945, 6.818, 9.712], [4.294, 5.002, 6.896], [2.625, 0.415, 13.827], [4.091, 1.978, 11.736], [0.098, 4.196, 15.843], [9.667, 4.363, 6.3], [8.791, 8.791, 8.443], [9.746, 2.938, 15.181], [9.619, 6.216, 7.963], [8.195, 3.984, 6.921], [4.191, 5.992, 10.886], [8.882, 0.385, 5.349], [7.023, 5.058, 6.565], [9.679, 2.859, 10.732], [2.601, 3.229, 6.084], [1.091, 10.389, 13.581], [7.352, 2.468, 10.547], [2.325, 1.642, 6.185], [9.418, 5.127, 16.588], [7.65, 1.052, 6.194], [3.343, 7.669, 15.78], [9.894, 7.629, 8.7], [2.22, 9.554, 17.313], [5.708, 5.776, 7.152], [1.197, 8.036, 6.424], [9.386, 8.78, 13.648], [0.794, 8.129, 8.021], [0.125, 5.529, 6.869], [5.833, 7.954, 10.429], [8.999, 10.402, 8.449], [2.305, 1.253, 7.788], [4.23, 3.571, 11.704], [0.942, 1.291, 5.442], [7.701, 0.554, 7.746], [5.988, 5.991, 8.74], [3.509, 1.893, 8.695], [6.816, 9.726, 12.001], [7.961, 7.349, 11.91], [3.717, 5.042, 12.123], [0.524, 9.231, 5.571], [6.566, 8.12, 11.851], [1.934, 8.121, 16.509], [1.274, 7.357, 13.264], [8.339, 3.732, 8.517], [0.922, 5.755, 13.171], [3.242, 3.494, 8.704], [4.696, 9.592, 7.261], [5.389, 7.23, 6.491], [7.774, 2.646, 6.142], [4.857, 0.524, 6.559], [4.173, 8.086, 7.168], [8.221, 5.171, 10.637], [3.883, 7.493, 8.662], [3.593, 0.827, 5.576], [8.377, 3.681, 10.099], [0.762, 5.061, 14.622], [9.07, 6.374, 11.308], [1.544, 5.079, 7.529], [6.196, 0.616, 5.661], [2.886, 1.551, 12.707], [2.105, 5.087, 12.289], [9.974, 7.247, 10.271], [0.556, 6.672, 5.803], [9.107, 0.37, 9.99], [10.004, 5.678, 12.409], [10.387, 0.167, 5.929], [2.803, 8.039, 6.308], [2.924, 4.26, 7.299], [8.685, 1.561, 10.999], [10.269, 0.291, 7.539], [5.085, 2.85, 20.093], [8.54, 1.032, 20.837], [6.092, 4.545, 21.828], [5.11, 5.291, 16.81], [1.817, 6.291, 22.804], [5.098, 6.262, 20.363], [3.774, 2.73, 17.499], [1.384, 6.239, 19.242], [7.569, 6.134, 16.556], [3.784, 0.684, 17.061], [5.481, 1.402, 12.464], [8.42, 7.964, 20.808], [9.502, 1.043, 22.582], [7.236, 3.329, 16.635], [4.815, 9.455, 16.702], [6.09, 1.044, 21.835], [8.288, 2.792, 22.929], [3.146, 8.043, 22.766], [6.98, 6.297, 21.209], [5.1, 3.22, 14.995], [1.591, 6.81, 17.36], [1.817, 9.788, 22.808], [4.122, 8.039, 20.904], [6.98, 2.794, 21.21], [1.943, 3.037, 18.63], [8.286, 6.287, 22.925], [7.679, 9.876, 19.145], [1.261, 3.683, 16.843], [0.637, 1.381, 19.314], [3.352, 7.797, 19.024], [9.504, 4.543, 22.57], [2.892, 0.954, 15.321], [5.71, 3.053, 17.969], [3.142, 1.041, 22.756], [0.065, 2.785, 21.866], [7.285, 5.407, 18.395], [6.98, 9.795, 21.213], [8.469, 4.608, 20.804], [2.59, 6.306, 20.994], [8.285, 9.789, 22.935], [0.064, 6.29, 21.869], [0.064, 9.789, 21.878], [6.089, 8.045, 21.836], [0.777, 4.538, 23.642], [4.014, 4.573, 20.904], [4.051, 1.046, 20.919], [6.808, 9.486, 17.244], [9.046, 4.379, 18.749], [4.885, 8.582, 14.602], [4.309, 5.415, 13.612], [9.502, 8.043, 22.578], [9.255, 8.206, 18.932], [3.144, 4.545, 22.754], [5.046, 9.82, 20.421], [3.098, 0.875, 18.995], [2.59, 9.826, 20.955], [6.353, 10.052, 14.521], [5.651, 7.659, 13.072], [4.613, 7.224, 17.563], [7.493, 2.741, 19.243], [0.777, 1.043, 23.651], [9.102, 1.073, 18.791], [9.79, 6.308, 18.912], [3.049, 4.742, 19.087], [0.556, 4.311, 19.425], [1.816, 2.79, 22.802], [0.776, 8.037, 23.65], [10.13, 9.884, 18.286], [1.479, 10.001, 19.171], [6.088, 8.023, 18.514], [0.717, 8.166, 19.728], [2.678, 2.784, 20.92], [8.31, 2.191, 15.921], [5.261, 4.799, 15.007], [8.361, 7.994, 17.105], [9.499, 2.686, 17.731], [0.438, 8.782, 13.922], [8.246, 0.627, 16.828], [3.59, 9.646, 13.585], [5.756, 1.09, 17.615], [6.153, 7.588, 15.977], [0.629, 8.481, 15.632], [6.822, 0.542, 13.145], [6.907, 5.233, 14.807], [8.448, 1.039, 12.498], [7.43, 1.756, 14.583]]}, "structure_after_r2SCAN": {"cell_angstrom": [10.5, 10.5, 29.0], "elements": "O O Si O Si Si Si O O O O Si O O O O O O O Si O Si O Si O Si Si O O Si O Si O O O O O Si O O Si O Si Si O O Si O O O O Si Si O O O Si O Si O O O O O O O O Si O Si Si O O O O O Hf O O Hf Hf Hf O O Hf O O O O O Hf O O Hf Hf Hf Hf O O O O O Hf O Hf O O O Hf O O O O O O O Hf Hf Hf Hf Hf O Hf Hf O O O O O O Hf O O Hf O O O Hf O O Hf O O O V V O O V O O O O O V O O O", "tags": "10101110010010010110101010010010010000111011101000000100111001110110001011212111111121122221121212111121122121122222111111212111111121111221111111111111111111", "positions_angstrom": [[3.775, 1.484, 10.238], [4.858, 1.587, 7.817], [4.97, 6.854, 9.695], [4.294, 5.002, 6.896], [2.401, 0.636, 13.792], [4.057, 2.075, 11.734], [0.033, 4.536, 15.729], [9.667, 4.363, 6.3], [8.791, 8.791, 8.443], [9.63, 3.346, 15.038], [9.619, 6.216, 7.963], [8.195, 3.984, 6.921], [4.22, 6.068, 10.882], [8.882, 0.385, 5.349], [7.023, 5.058, 6.565], [9.733, 2.929, 10.695], [2.601, 3.229, 6.084], [0.891, 10.605, 13.396], [7.412, 2.484, 10.58], [2.325, 1.642, 6.185], [9.417, 5.569, 16.441], [7.65, 1.052, 6.194], [3.487, 7.948, 16.085], [9.894, 7.629, 8.7], [2.262, 9.972, 17.337], [5.708, 5.776, 7.152], [1.197, 8.036, 6.424], [9.34, 8.781, 13.842], [0.794, 8.129, 8.021], [0.125, 5.529, 6.869], [5.855, 8.022, 10.351], [8.999, 10.402, 8.449], [2.305, 1.253, 7.788], [4.19, 3.678, 11.769], [0.942, 1.291, 5.442], [7.701, 0.554, 7.746], [5.988, 5.991, 8.74], [3.509, 1.893, 8.695], [6.89, 9.894, 11.744], [7.897, 7.422, 11.924], [3.678, 5.168, 12.109], [0.524, 9.231, 5.571], [6.553, 8.295, 11.775], [2.041, 8.498, 16.581], [1.228, 7.581, 13.106], [8.339, 3.732, 8.517], [0.903, 5.971, 13.079], [3.242, 3.494, 8.704], [4.696, 9.592, 7.261], [5.389, 7.23, 6.491], [7.774, 2.646, 6.142], [4.857, 0.524, 6.559], [4.173, 8.086, 7.168], [8.191, 5.206, 10.642], [3.883, 7.493, 8.662], [3.593, 0.827, 5.576], [8.396, 3.719, 10.1], [0.81, 5.378, 14.574], [8.996, 6.441, 11.306], [1.544, 5.079, 7.529], [6.196, 0.616, 5.661], [2.79, 1.671, 12.631], [2.061, 5.258, 12.206], [9.938, 7.28, 10.276], [0.556, 6.672, 5.803], [9.169, 0.407, 9.972], [9.945, 5.792, 12.424], [10.387, 0.167, 5.929], [2.803, 8.039, 6.308], [2.924, 4.26, 7.299], [8.781, 1.606, 10.982], [10.269, 0.291, 7.539], [4.94, 3.365, 19.983], [8.399, 1.644, 20.699], [5.962, 5.085, 21.686], [4.891, 5.384, 16.702], [1.687, 6.832, 22.663], [5.059, 6.714, 19.998], [3.624, 3.135, 17.341], [1.229, 6.751, 19.168], [7.727, 6.786, 16.218], [3.617, 1.138, 16.893], [5.416, 1.454, 12.432], [8.285, 8.489, 20.677], [9.372, 1.583, 22.44], [7.077, 3.638, 16.467], [4.877, 10.278, 16.121], [5.96, 1.585, 21.693], [8.158, 3.333, 22.787], [3.017, 8.583, 22.624], [6.85, 6.837, 21.068], [5.089, 3.469, 14.797], [1.328, 7.256, 17.299], [1.687, 10.329, 22.666], [3.988, 8.586, 20.729], [6.851, 3.334, 21.068], [1.841, 3.512, 18.518], [8.156, 6.827, 22.783], [7.618, 10.421, 19.079], [1.158, 3.996, 16.744], [0.506, 1.916, 19.243], [3.256, 8.134, 18.879], [9.374, 5.083, 22.428], [2.538, 1.329, 15.244], [5.565, 3.475, 17.814], [3.013, 1.581, 22.614], [-0.064, 3.325, 21.724], [7.145, 6.071, 17.96], [6.85, 10.335, 21.071], [8.321, 5.209, 20.644], [2.52, 6.817, 20.883], [8.156, 10.329, 22.793], [-0.065, 6.83, 21.727], [-0.066, 10.329, 21.736], [5.96, 8.585, 21.694], [0.647, 5.078, 23.5], [3.884, 5.077, 20.77], [3.933, 1.584, 20.777], [6.627, 10.035, 17.172], [8.893, 4.937, 18.555], [4.811, 8.832, 14.61], [4.216, 5.681, 13.586], [9.372, 8.583, 22.436], [9.143, 8.775, 18.796], [3.015, 5.085, 22.612], [4.906, 10.362, 20.32], [2.951, 1.405, 18.905], [2.485, 10.306, 20.828], [6.559, 10.123, 14.276], [5.58, 7.993, 13.006], [4.764, 7.246, 17.788], [7.335, 3.404, 19.104], [0.647, 1.583, 23.51], [9.002, 1.609, 18.655], [9.603, 6.862, 18.783], [2.946, 5.26, 18.941], [0.402, 4.834, 19.252], [1.686, 3.33, 22.661], [0.646, 8.577, 23.508], [10.06, 10.433, 18.134], [1.352, 10.543, 19.083], [5.877, 8.716, 18.502], [0.589, 8.698, 19.635], [2.546, 3.345, 20.796], [8.171, 2.565, 15.72], [5.21, 5.05, 14.942], [8.266, 8.645, 16.966], [9.36, 3.218, 17.623], [0.413, 8.968, 13.849], [8.116, 1.084, 16.748], [3.345, 9.82, 13.765], [5.602, 1.503, 17.704], [5.996, 7.91, 16.099], [0.922, 8.909, 15.496], [6.878, 0.648, 12.98], [6.831, 5.68, 14.767], [8.577, 1.088, 12.493], [7.347, 2.039, 14.406]]}, "run_times": ["melt and quench of 2 cells with the learned potential PET-MAD, 64 runs (158 atoms): 4,164 to 5,514 s each on 4 vCPUs (AMD EPYC).", "r²SCAN relaxation, 128 runs (158 atoms): 107 to 878 s each on 16 vCPUs (AMD EPYC, Intel Xeon).", "HSE06 single point, 4 runs (158 atoms): 490 to 1,251 s each on 16 vCPUs (AMD EPYC, Intel Xeon)."]}